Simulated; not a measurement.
{"formula": "Pt8Al21", "space_group": "I4_1/a", "property": "surface energy and work function", "of": {"face": "(1 0 1)", "termination": "Al, with PtAl2 at 0.63 Å beneath it as cut"}, "method": {"name": "r²SCAN on a slab", "program": "dft", "known_error": "In our r²SCAN tests, work functions were 0.2 eV too low on average and up to 0.7 (37 faces of 16 crystals), and five elements' mean surface energies within 21% of measurement; compounds' are untested."}, "notes": ["The surface stress is rough: in our test on one face of a metal, it went from 0.8 to 1.9 N/m with the mesh and the thickness.", "The cut isn't flat, but goes round some atoms.", "The cut breaks 25.7 Al–Al (2.65 to 3.28 Å) and 20.2 Pt–Al (2.56 to 3.10 Å) bonds per nm², for the two new faces together.", "The slab is bare and stoichiometric. A learned potential (PET-OMat) chose its cut and starting positions, from which r²SCAN relaxed it. A reconstruction may have been missed, and no other thickness was tried.", "The values leave out spin–orbit coupling."], "caution": "Some of these results are doubtful; see the notes after them.", "values": {"surface_energy_J_per_m2": 1.45, "work_function_eV": 4.3, "tensile_surface_stress_averaged_over_directions_N_per_m": 1.9, "outer_atoms_move_out_from_slab_middle_A": {"Al": -0.18}}, "structure": {"origin_choice": 2, "cell": {"a": 12.962, "c": 10.687}, "sites": [["Pt", "16f", 0.093, 0.119, 0.9704], ["Pt", "16f", 0.0984, 0.4648, 0.6671], ["Al", "4a", 0, 0.25, 0.125], ["Al", "16f", 0.0095, 0.4682, 0.1458], ["Al", "16f", 0.0531, 0.1599, 0.7242], ["Al", "16f", 0.0683, 0.1579, 0.3536], ["Al", "16f", 0.0885, 0.498, 0.4271], ["Al", "16f", 0.2094, 0.0307, 0.1502]], "relaxed_in": "r²SCAN", "starting_structure": "a calculated one from the Materials Project", "slab": {"atoms": 116, "thickness_A": 16.5, "surface_cell": {"a": 10.61, "b": 10.61, "gamma": 104.7}}}, "ground_state": {"method": "r²SCAN", "program": "dft", "energy_above_hull_meV_per_atom": 0, "magnetic_order": "none"}, "notes_on_the_results": {"notes": ["Relaxing moves Al atoms by up to 1.5 Å, so the values are of a face that has rearranged, and may no longer end as it was cut.", "Another cut of this face gives 1.5 J/m²."]}, "run_times": {"this_property": ["The learned potential PET-OMat, first guess at the structure, which DFT may not use (58 atoms): 22 s on 4 vCPUs (Intel Xeon).", "The learned potential PET-OMat, screening and relaxations of candidate slabs, 8 runs: from 7 s (at most 112 atoms) to 8.7 min (at most 200 atoms, 12 faces) on 16 vCPUs, summing to 15 min.", "r²SCAN relaxation in a fixed cell, 6 runs (116 atoms, cell with vacuum): from 1.9 min (16 k-points, 5 steps) to 4.9 min (12 k-points, 14 steps) on 16 vCPUs (AMD EPYC), summing to 19 min.", "r²SCAN single point, 9 runs: from 2.3 min (116 atoms, 36 k-points, cell with vacuum) to 5.8 min (116 atoms, 30 k-points, cell with vacuum) on 16 vCPUs, summing to 30 min.", "Together these used 17 vCPU-hours.", "These runs were for 6 cuts of its faces together."]}}